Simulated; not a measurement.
{"formula": "CsYHgF6", "space_group": "Imma", "property": "relaxed structure and formation energy", "method": {"name": "r²SCAN", "program": "dft", "known_error": "On oxides and halides in our tests, it missed measured formation enthalpies by 0.07 eV per atom and volumes by 1% on average. Its competing phases and elements may have used any of our builds. Put on one zero, their energies agreed within 0.13 meV per atom in nine of ten, but about one magnetic run in fifty ended in another state."}, "notes": ["The values with spin–orbit coupling rest on a further run, with no atom moved. All the others leave it out.", "The hull is built from a list of measured and predicted phases of these elements, in the same method. Most of those were relaxed by a learned potential and then loosely by DFT, which in a few left the potential's cell as it was.", "In our tests the cohesive energies of 22 transition metals missed by 0.4 eV per atom on average, and a compound carries its elements' errors in proportion.", "A label such as F1 counts that element's sites, in the structure's order.", "The formation energy is relative to bcc Cs, hcp Y (ferromagnetic in r²SCAN, unlike the real metal; the moments lower that metal by about 40 meV per Y atom), solid Hg and F₂ molecules.", "Our list of phases has no other structure of this formula, so none was compared.", "The gap of a halide in r²SCAN is typically 25 to 35% too narrow, by our tests.", "With spin–orbit coupling a gap in r²SCAN is usually too narrow, so it needn't be nearer the real one than the gap without."], "structure": {"cell": {"a": 7.78, "b": 8.361, "c": 11.955}, "sites": [["Cs", "4e", 0, 0.25, 0.5815], ["Y", "4a", 0, 0, 0], ["Hg", "4c", 0.25, 0.25, 0.25], ["F", "4e", 0, 0.25, 0.3357], ["F", "4e", 0, 0.25, 0.9483], ["F", "16j", 0.2042, 0.0447, 0.1183]], "relaxed_in": "r²SCAN", "before_relaxation": {"source": "a calculated one from the Alexandria database", "space_group": "Imma", "cell": {"a": 7.938, "b": 8.488, "c": 11.926}, "sites": [["Cs", "4e", 0, 0.25, 0.595], ["Y", "4a", 0, 0, 0], ["Hg", "4c", 0.25, 0.25, 0.25], ["F", "4e", 0, 0.25, 0.3398], ["F", "4e", 0, 0.25, 0.9516], ["F", "16j", 0.2007, 0.0387, 0.1219]]}}, "values": {"formation_energy_eV_per_atom": -3.124, "energy_above_hull_meV_per_atom": 99, "cohesive_energy_eV_per_atom": 4.3, "band_gap_eV": 3.25, "gap_is_direct": false, "least_direct_gap_eV": 3.32, "density_g_per_cm3": 4.58, "volume_Å3_per_atom": 21.6, "magnetic_order": "none", "formation_energy_with_spin_orbit_eV_per_atom": -3.118, "band_gap_with_spin_orbit_eV": 3.12, "least_direct_gap_with_spin_orbit_eV": 3.18, "dimensions_of_bonding": 3, "is_polar": false, "nearest_neighbours_Å": {"Y–F": 2.16, "Hg–F": 2.2, "Cs–F": 2.94}, "neighbours": {"Cs": "9 F (1 at 2.94, 4 at 3.40 and 4 at 3.73 Å) [2 more F at 3.91 Å]", "Y": "6 F (4 at 2.16 and 2 at 2.18 Å) [YF₆ octahedron, angles 85 to 95°]", "Hg": "6 F (2 at 2.20 and 4 at 2.36 Å) [HgF₆ octahedron, angles 80 to 100°]", "F1": "2 Hg at 2.20 Å (124° apart) and 1 Cs at 2.94 Å", "F2": "2 Y at 2.18 Å (147° apart)", "F3": "1 Y at 2.16 Å, 1 Hg at 2.36 Å and 2 Cs at 3.40 and 3.73 Å"}, "shortest_distances_of_other_pairs_Å": {"Hg–Hg": 3.89}, "lowest_mixture_of_other_formulas": [{"formula": "CsY3F10", "space_group": "P6_3mc", "share_of_atoms": 0.518, "formation_energy_eV_per_atom": -4.297, "structure_is_by_analogy": true}, {"formula": "CsHgF3", "space_group": "Pm-3m", "share_of_atoms": 0.37, "formation_energy_eV_per_atom": -2.203, "structure_is_from": "the Materials Project"}, {"formula": "HgF2", "space_group": "Fm-3m", "share_of_atoms": 0.111, "formation_energy_eV_per_atom": -1.614, "structure_is_from": "the Materials Project"}], "energy_above_that_mixture_meV_per_atom": 99}, "notes_on_the_results": {"notes": ["DFT reaches this structure both by itself and after a learned potential has taken the relaxation's first steps. No distortion of lower symmetry was looked for, except any that an order of spins or orbitals brings, so the crystal may be unstable against one.", "Through its 6 F, Y shares corners with 2 Y (Y–F–Y 147°) and 4 Hg. Through its 6 F, Hg shares corners with 4 Y and 2 Hg (Hg–F–Hg 124°). That count leaves out Cs.", "No moments survive from a start with parallel spins.", "The band gap is indirect, from the zone-boundary point k = (0, 0, 1) to Γ. The least direct gap lies at Γ. Here k is in the reciprocal axes of the conventional cell."]}, "run_times": {"relaxation_and_ground_state": ["The learned potential PET-MAD, first guess at the structure, which DFT may not use (18 atoms): 18 s on 4 vCPUs (AMD EPYC).", "r²SCAN single point, 4 runs (18 atoms): from 15 s (16 k-points) to 26 s (5×5×5 k-mesh) on 4 vCPUs (Intel Xeon), summing to 81 s.", "r²SCAN relaxation, 2 runs (18 atoms): 21 s (16 k-points, 5 steps) and 35 s (3×3×3 k-mesh, 8 steps) on 4 vCPUs (Intel Xeon).", "r²SCAN single point with band energies (18 atoms, 3×3×3 k-mesh, bands at 54 k-points): 18 s on 16 vCPUs (Intel Xeon).", "r²SCAN single point with band energies (18 atoms, 3×3×3 k-mesh, bands at 8 k-points): 12 s on 4 vCPUs (Intel Xeon).", "r²SCAN+SOC single point with band energies, 2 runs (18 atoms, 16 k-points): 13 s (with a search for the band edges over many further k-points) and 16 s (bands at 9 k-points) on 16 vCPUs.", "Together these used 24 vCPU-minutes."]}}